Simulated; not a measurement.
{"formula": "MgTi2O5", "space_group": "Cmcm", "property": "the elastic constants, and the bulk, shear and Young's moduli", "method": {"name": "small strains, starting from the crystal as relaxed in MS2", "program": "VASP 6.6.1", "run_in": "MS2", "as_run": ["VASP strained the relaxed crystal, in MS2."], "in_general": "The cell is strained slightly along each independent direction, its atoms are relaxed, and the elastic constants are read from the stresses, in the ground state's own method and magnetic order. The moduli are Hill's means for a dense polycrystal at 0 K. They say how a perfect crystal gives at first, and nothing of when it yields or breaks. Our DFT code, VASP or ABINIT gives the forces and stresses, and our own scripts fit the constants to them. Outside our DFT code they also relax the atoms, and they correct VASP's stress for its cutoff.", "caveats": ["Real samples have Mg and Ti partly exchanged. This is the fully ordered structure."]}, "notes": ["VASP strained the relaxed crystal, in MS2."], "values": {"bulk_modulus_in_GPa": 177, "shear_modulus_in_GPa": 78, "Young's_modulus_in_GPa": 204}, "structure": {"cell": {"a": 3.732, "b": 9.719, "c": 9.997}, "sites": [["Mg", "4c", 0, 0.1964, 0.25], ["Ti", "8f", 0, 0.133, 0.5667], ["O", "4c", 0, 0.7831, 0.25], ["O", "8f", 0, 0.0466, 0.1132], ["O", "8f", 0, 0.3133, 0.0623]], "relaxed_in": "MS2", "starting_structure": "a calculated one from the Materials Project"}, "notes_on_the_results": {"notes": ["Elastic constants in GPa (atoms relaxed under strains of about 1%, x along a and y in the plane of a and b): C₁₁ = 326, C₁₂ = 156, C₁₃ = 112, C₂₂ = 293, C₂₃ = 94.1, C₃₃ = 268, C₄₄ = 81.0, C₅₅ = 87.8, C₆₆ = 54.0.", "A polycrystal, by Hill's mean: bulk modulus 177 GPa, shear modulus 77.8 GPa, Young's modulus 204 GPa, Poisson's ratio 0.31."]}, "run_times": {"this_calculation": ["The learned potential PET-OMat, finite-difference Hessian to precondition DFT's relaxation, 7 runs (16 atoms): 7 to 10 s each on 4 vCPUs (Intel Xeon), summing to 65 s.", "VASP, MS2 relaxation in a fixed cell for the elastic constants, 7 runs (16 atoms, 108 k-points): from 3.1 min (2 steps) to 7.9 min (6 steps) on 16 vCPUs, summing to 43 min.", "Together these used 11 vCPU-hours."]}}